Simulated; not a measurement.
{"formula": "Li3MnPtO6", "space_group": "C2", "property": "orbital make-up of the electronic states", "method": {"name": "r²SCAN, with Löwdin's projections of the states", "program": "our DFT code", "known_error": "In our tests on 61 crystals, our DFT code and VASP agreed within 0.05 eV on a centre and 1 point on a share nine times in ten, but another choice of orbitals often changes a share by 10 to 60% of itself, and typically moves a centre by 0.1 eV, or by 0.3 for an early metal's d and 0.7 for a metal's p."}, "notes": ["Our DFT code projects the states on free atoms' orbitals, made orthogonal by Löwdin's method, and our own script averages over energy, so counts and shares are approximate.", "A shell's centre is the mean energy of the middle 80% of its filled states, over all its element's atoms, and its marks are the means around their 10% and 90% points. Its count includes its share of the bonds, so a formally empty shell has one too.", "What a shell has below the lowest energy that is counted, as in the 2s bands of N, O and F, is left out, so its count can be short.", "Energies are from the Fermi level, and states are counted down to −12 eV. A shell may have gaps between its marks, so its centre is a mean and needn't be a level. Weight in a distant band can pull a mark far out, and the centre too.", "Densities of states are of both spins, and are converged to about 5%, except beside narrow peaks and in dips. Those at the Fermi level are averaged over about 0.1 eV, so beside a steep edge they take in its tail.", "The rest of the states lies in shells that aren't named, such as most elements' outer s, or in no orbital, as between the atoms. Most metals' empty p shells aren't projected on, so their neighbours' counts and shares take in part of that weight.", "These states are calculated without spin–orbit coupling, which would split Pt 5d.", "The remaining notes are on the crystal's structure and ground state.", "Without a U, r²SCAN can turn an insulating oxide or halide with moments into a metal.", "r²SCAN can give a metal moments that are too large, or that the real one lacks, and can choose the wrong order."], "values": {"filled_shells": {"Mn 3d": {"electrons_per_atom": 4.8, "centre_eV": -3.45, "lower_mark_eV": -6.0, "upper_mark_eV": -0.9}, "Pt 5d": {"electrons_per_atom": 7.4, "centre_eV": -4.4, "lower_mark_eV": -6.6, "upper_mark_eV": -0.4}, "O 2p": {"electrons_per_atom": 5.0, "centre_eV": -3.16, "lower_mark_eV": -6.1, "upper_mark_eV": -0.8}}, "states_at_the_fermi_level_per_eV_per_atom": 0.14, "mean_states_per_eV_per_atom_in_ranges_from_the_fermi_level": {"−1.5 to 0 eV": 0.52, "−0.3 to 0 eV": 0.46, "0 to 0.3 eV": 0.24, "0 to 1.5 eV": 0.061}, "shares_at_the_fermi_level_percent": {"O 2p": 61, "Pt 5d": 32, "Mn 3d": 5, "the rest": 3}, "states_at_the_fermi_level_per_eV_per_atom_of_its_element": {"Mn 3d": 0.075, "Pt 5d": 0.5, "O 2p": 0.16}}, "structure": {"cell": {"a": 5.117, "b": 8.602, "c": 5.163, "beta": 111.65}, "sites": [["Li", "2a", 0, 0, 0], ["Li", "2a", 0, 0.3415, 0], ["Li", "2b", 0, 0.5022, 0.5], ["Mn", "2b", 0, 0.8229, 0.5], ["Pt", "2b", 0, 0.1644, 0.5], ["O", "4c", 0.219, 0.9852, 0.7207], ["O", "4c", 0.235, 0.8229, 0.2845], ["O", "4c", 0.2453, 0.1737, 0.2747]], "relaxed_in": "r²SCAN", "starting_structure": "a calculated one from the Open Quantum Materials Database"}, "ground_state": {"method": "r²SCAN", "program": "our DFT code", "energy_above_hull_meV_per_atom": 83, "magnetic_order": "ferrimagnetic"}, "notes_on_the_results": {"notes": ["Within 1.5 eV of the Fermi level the density of states, per eV and atom and averaged over about 0.1 eV, is highest (0.87) at −0.95 eV. It stays above half of that from −1.08 to −0.78 eV. Within 1.5 eV of the Fermi level it is lowest (0.000) at +1.40 eV.", "The remaining notes are on the crystal's structure and ground state.", "Spin–orbit coupling takes the ground state's density of states at the Fermi level from 0.14 to 0.23 per eV per atom."]}, "run_times": {"this_property": ["Our DFT code, r²SCAN single point with density of states (11 atoms, 648 k-points, 3,584-point k-mesh for the density of states, spin-polarised): 2.5 min on 16 vCPUs (Intel Xeon)."]}}